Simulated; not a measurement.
{"formula": "MoO3", "space_group": "P2_1/m", "property": "point defect", "of": {"defect": "interstitial H"}, "method": {"name": "HSE06 supercell at one k-point, with the atoms relaxed from where r²SCAN+rVV10 left them after a search in PBEsol, and corrected for its size, with r²SCAN+rVV10's changes of energy in a larger supercell of 144 atoms", "program": "VASP 6.6.1, with our DFT code for the band gap and the permittivities, and pydefect 0.10.1 for the correction", "known_error": "This sort of defect wasn't checked systematically, but donors' levels deeper than 0.1 eV were 0.3 eV from measured ones on average, and anion vacancies' 0.5 eV; those tests had no larger supercell and no relaxation in the hybrid."}, "notes": ["Charges from +1 to −1 were calculated, in a supercell of 72 atoms whose images lie 9.6 Å apart. There, at one mean-value k-point, away from Γ, VASP relaxed 20 defect structures with PBEsol, and then, with r²SCAN+rVV10, the best at each charge that the defect held. A relaxation stops, often at its first step in the second functional, once it is predicted to gain under 4 meV more in the first or 8 meV in the second, and that gain is counted. One that runs out of steps may have up to 50 meV left. The size correction (after Kumagai and Oba) uses a static permittivity of 6 to 29 by axis.", "Only its likeliest places were calculated, so a lower one may have been missed. Only the nearest neighbours are listed, so longer bonds may be left out.", "In such a compound of Mo, HSE06's gap may be too wide as well as too narrow, and the levels' depths err with it.", "The remaining notes are on the crystal's structure and ground state.", "The gap in r²SCAN+rVV10 is typically 20 to 30% too narrow, by our tests."], "caution": "Some of these results are doubtful; see the notes after them.", "values": {"host_band_gap_eV": 3.54, "stable_charges": [1, 0, -1], "transition_levels": [{"charges": "+1/0", "above_valence_band_eV": 2.41, "below_conduction_band_eV": 1.14}, {"charges": "0/-1", "above_valence_band_eV": 3.03, "below_conduction_band_eV": 0.52}], "capture_of_a_carrier": {"charge_before": 0, "captures": "hole", "zero_phonon_line_eV": 2.41, "relaxation_energy_eV": 0.76, "mean_phonon_energy_meV": null, "huang_rhys_factor": null, "classical_barrier_to_nonradiative_capture_eV": null, "emission_peak_if_radiative_eV": 1.65, "emission_width_at_300_K_eV": 0.61}}, "structure": {"cell": {"a": 3.906, "b": 3.677, "c": 7.076, "beta": 103.56}, "sites": [["Mo", "2e", 0.1672, 0.25, 0.2102], ["O", "2e", 0.2275, 0.25, 0.4517], ["O", "2e", 0.5961, 0.25, 0.1778], ["O", "2e", 0.9438, 0.25, 0.8674]], "relaxed_in": "r²SCAN+rVV10", "starting_structure": "a calculated one from the Materials Project"}, "ground_state": {"method": "r²SCAN+rVV10", "program": "our DFT code", "energy_above_hull_meV_per_atom": 24, "magnetic_order": "none"}, "notes_on_the_results": {"notes": ["VASP then relaxed the perfect cell and four of the defect's structures in HSE06, on the same lattice but without dispersion forces. The perfect cell's atoms moved by up to 0.05 Å, which gained 0.55 eV, and the defect's structures were given the same moves beforehand. The valence-band top is the perfect cell's highest level, moved by r²SCAN's step from its k-point to the true top. The gap of 3.54 eV is HSE06's by our DFT code on r²SCAN's structure, plus the 0.26 eV by which relaxing widened it at the cell's k-point.", "With r²SCAN+rVV10, VASP also relaxed the states that are stable or nearly so in a larger supercell, of 144 atoms whose images lie 12.2 Å apart, and corrected them likewise. That changed their energies by +0.02 eV at +1, −0.13 eV at 0 and −0.37 eV at −1. HSE06 wasn't run in that cell, and its energies at those charges are given the same changes. A still larger cell might move a level by up to as much again, either way.", "As the Fermi level rises through the gap, the defect's charge goes from +1 to 0, then −1. (+1/0) lies 2.41 eV above the valence-band top and 1.14 eV below the conduction-band bottom. (0/−1) lies 3.03 eV above the valence-band top and 0.52 eV below the conduction-band bottom.", "Counting from the valence-band top, the study from r²SCAN+rVV10's energies, in HSE06's gap of 3.28 eV on r²SCAN's structure, has (+1/0) at 2.30 eV; (0/−1) at 2.74 eV. Not all of that study's levels are settled.", "At a charge of +1, it has 1 O at 1.06 Å. At a charge of 0, with one unpaired electron and 57% of the atoms' spin on one Mo, it has 1 O at 0.98 Å. At a charge of −1, it has 1 O at 0.97 Å.", "The defect's own relaxation in HSE06 gained 0.02 eV at +1, 0.06 eV at 0 and 0.06 eV at −1.", "From H₂ gas at 1000 K and 1 bar, whatever else that would form, H⁺ costs −2.31 eV with the Fermi level at the valence-band top.", "At a charge of 0 the defect can capture a hole from the valence-band top, which frees 2.41 eV. The atoms then rearrange, by 6.9 amu^½ Å in mass-weighted distance, and give 0.76 eV to phonons, so the emission peaks at 1.65 eV. Of that relaxation, 0.12 eV is the correction for the cell's size, mostly for the ions' polarisation beyond it. The motion and its forces are only those within the cell. An atom moves by 1.5 Å or more, so that distance is too long if a like site lies nearer. By the forces that set off that motion, the phonons' mean energy is 80 meV, and so the Huang–Rhys factor is 9.5. That makes the band 0.58 eV wide at half its height in the cold, and 0.61 eV at 300 K. The two states' parabolas cross 0.90 eV up, which is the classical barrier to capture without light. Any error in HSE06's gap passes into these energies. One pair of parabolas doesn't describe so long a move, so the phonons' energy, the Huang–Rhys factor and the barrier can't be trusted. In our one test, HSE06 put the emission of C in GaN 0.6 eV too low.", "The remaining notes are on the crystal's structure and ground state.", "The crystal lies 24 meV per atom above another structure of this formula, in space group P2_1/c."]}, "run_times": {"this_property": ["Our DFT code, r²SCAN single point, 2 runs (8 atoms): 6 s (90 k-points) and 10 s (384 k-points) on 4 vCPUs (AMD EPYC).", "Our DFT code, r²SCAN single point with band energies, 4 runs (8 atoms): from 7 s (90 k-points, bands at 32 k-points) to 10 s (192 k-points, bands at 4 k-points) on 4 vCPUs (AMD EPYC), summing to 33 s.", "Our DFT code, HSE06 single point with band energies (8 atoms, 90 k-points, bands at 7 k-points): 35 s on 16 vCPUs (AMD EPYC).", "Our DFT code, r²SCAN DFPT Γ-point phonons, permittivity and Born charges with their ground state (8 atoms, 90 k-points, further k-points of its own for the field's response): 23 s on 4 vCPUs (Intel Xeon 6975P-C).", "pydefect, finite-size charge corrections, 31 runs: 1 to 4 s each on 4 vCPUs (AMD EPYC), summing to 70 s.", "Its runs, timed or not, include those on the perfect crystal, and the semilocal search for the defect's structures."]}}